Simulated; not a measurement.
{"series": "Interstitial Ni at the Lomer edge dislocation in diamond-cubic elements", "what_changes": "the host", "about": "These values are gathered from the members' own records, and the series may have further members that aren't given here. A pair of members is compared in the methods that have both. The methods disagree on it if two put it in opposite orders, each by more than any stated margin, and it's otherwise too close to tell if one is within that margin. Signs are counted likewise. A percentage is null where the mean size is within the margin. Agreement between methods doesn't show that they're right.", "quantities": [{"quantity": "the binding energy at the best place found, with the Fermi level at mid-gap unless a note says otherwise, in eV (positive for attraction)", "methods_and_checks": ["Plane-wave PAW DFT, on periodic arrays of dislocations 1 to 4 nm apart. r²SCAN relaxed the structures, and the other methods are single points. This kind of calculation missed its small check against measurements. In Si, r²SCAN binds neutral O 44% and neutral B 90% more strongly than measured, and neutral Au 53% more weakly, though measurements average over sites. A weaker check of sites, mostly against images of nitride alloys, passed with 9 of 10: in eight cases in GaN, AlN and diamond (four from one experiment) r²SCAN puts the solute on the observed side of the core, as its size alone would, and in GaN it picks the dislocation that gathers more Al, but not the one that gathers more Mg. Binding energies in other hosts, and the charge levels, are unchecked."], "members": [{"member": "Si", "note": "Its record lists doubts."}, {"member": "Ge", "note": "Its Fermi level is 12% of the way up the gap. In r²SCAN the clean cell would itself take up charge at that Fermi level, so the neutral line isn't the true reference there. Its record lists other doubts.", "r²SCAN": 0.61, "HSE06": 0.54, "dielectric-dependent r²SCAN hybrid": 0.6}]}]}